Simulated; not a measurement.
{"formula": "Sc5ZrSb6", "space_group": "C2/m", "property": "relaxed structure and formation energy", "method": {"name": "r²SCAN+rVV10", "program": "dft"}, "notes": ["A learned potential took the relaxation's first steps, and DFT finished it. No distortion of lower symmetry was looked for, except any that an order of spins or orbitals brings, so the crystal may be unstable against one.", "The values with spin–orbit coupling rest on a further run, with no atom moved. All the others leave it out.", "The hull is built from a list of measured and predicted phases of these elements, in the same method. Most of those were relaxed by a learned potential and then loosely by DFT, which in a few left the potential's cell as it was.", "In our tests the cohesive energies of 22 transition metals missed by 0.4 eV per atom on average, and a compound carries its elements' errors in proportion.", "The states at the Fermi level are averaged over about 0.1 eV.", "A label such as Sc1 counts that element's sites, in the structure's order.", "The formation energy is relative to hcp Sc (ferromagnetic in r²SCAN+rVV10, unlike the real metal; the moments lower that metal by about 40 meV per Sc atom), ω-Zr (lower in r²SCAN+rVV10 than its usual form) and rhombohedral Sb.", "Our list of phases has no other structure of this formula, so none was compared."], "values": {"formation_energy_eV_per_atom": -1.072, "energy_above_hull_meV_per_atom": 9, "cohesive_energy_eV_per_atom": 4.72, "band_gap_eV": 0.0, "states_at_fermi_level_per_eV_per_atom": 0.25, "unenhanced_sommerfeld_coefficient_mJ_per_K2_per_mol_of_atoms": 0.59, "density_g_per_cm3": 5.8, "volume_Å3_per_atom": 24.99, "magnetic_order": "none", "formation_energy_with_spin_orbit_eV_per_atom": -1.073, "band_gap_with_spin_orbit_eV": 0.0, "states_at_fermi_level_with_spin_orbit_per_eV_per_atom": 0.26, "dimensions_of_bonding": 3, "is_polar": false, "nearest_neighbours_Å": {"Sc–Sb": 2.92, "Zr–Sb": 2.92}, "neighbours": {"Sc1": "6 Sb at 2.92 Å [octahedron]", "Sc2": "6 Sb at 2.92 Å [octahedron]", "Sc3": "6 Sb at 2.92 Å [octahedron]", "Zr": "6 Sb (2 at 2.92 and 4 at 2.93 Å) [octahedron]", "Sb1": "5 Sc at 2.92 Å and 1 Zr at 2.92 Å", "Sb2": "5 Sc at 2.92 Å and 1 Zr at 2.93 Å"}, "lowest_mixture_of_other_formulas": [{"formula": "ScSb", "space_group": "Fm-3m", "share_of_atoms": 0.833, "formation_energy_eV_per_atom": -1.13, "structure_is_from": "the Materials Project"}, {"formula": "ZrSb", "space_group": "P2_13", "share_of_atoms": 0.167, "formation_energy_eV_per_atom": -0.836, "structure_is_from": "the Materials Project"}], "energy_above_that_mixture_meV_per_atom": 9}, "structure": {"cell": {"a": 7.159, "b": 12.407, "c": 7.16, "beta": 109.43}, "sites": [["Sc", "2a", 0, 0, 0], ["Sc", "4g", 0, 0.3336, 0], ["Sc", "4h", 0, 0.1666, 0.5], ["Zr", "2d", 0, 0.5, 0.5], ["Sb", "4i", 0.2498, 0, 0.7502], ["Sb", "8j", 0.2496, 0.1669, 0.2496]], "relaxed_in": "r²SCAN+rVV10", "before_relaxation": {"source": "a calculated one from the Alexandria database", "space_group": "C2/m", "cell": {"a": 7.199, "b": 12.458, "c": 7.198, "beta": 109.47}, "sites": [["Sc", "2a", 0, 0, 0], ["Sc", "4g", 0, 0.3338, 0], ["Sc", "4h", 0, 0.1669, 0.5], ["Zr", "2d", 0, 0.5, 0.5], ["Sb", "4i", 0.2492, 0, 0.75], ["Sb", "8j", 0.2494, 0.167, 0.2494]]}}, "notes_on_the_results": {"notes": ["The relaxed crystal is itself among the listed phases, one from Alexandria.", "No lower state came from starting with parallel or opposed spins."], "on_the_method": {"known_error": "On compounds with a large volume per atom in our tests, it missed measured formation enthalpies by 0.06 eV per atom and volumes by 1.7% on average. Its competing phases and elements may have used any of our builds. Put on one zero, their energies agreed within 0.13 meV per atom in nine of ten, but about one magnetic run in fifty ended in another state."}}, "run_times": {"relaxation_and_ground_state": ["The learned potential PET-MAD, first guess at the structure, which DFT may not use (12 atoms): 15 s on 4 vCPUs (Intel Xeon).", "r²SCAN+rVV10 single point (12 atoms, 36 k-points, spin-polarised): 23 s on 4 vCPUs (AMD EPYC).", "r²SCAN+rVV10 single point, 13 runs: from 6 s (12 atoms, 120 k-points, light settings) to 44 s (24 atoms, 90 k-points, spin-polarised, light settings) on 16 vCPUs (AMD EPYC), summing to 3.4 min.", "r²SCAN+rVV10 relaxation (12 atoms, 5×5×5 k-mesh, 4 steps): 16 s on 16 vCPUs (AMD EPYC).", "r²SCAN+rVV10 single point with band energies (12 atoms, 180 k-points, bands at 241 k-points): 20 s on 16 vCPUs (AMD EPYC).", "r²SCAN+rVV10 single point with density of states (12 atoms, 4×4×4 k-mesh, 8×8×8 k-mesh for the density of states): 12 s on 16 vCPUs (AMD EPYC).", "r²SCAN+rVV10+SOC single point with density of states (12 atoms, 4×4×4 k-mesh, 8×8×8 k-mesh for the density of states): 49 s on 16 vCPUs (AMD EPYC).", "Together these used 82 vCPU-minutes."]}}